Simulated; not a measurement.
{"formula": "Y12Cu6Ga", "space_group": "Im-3", "property": "relaxed structure and formation energy", "method": {"name": "r²SCAN", "program": "dft", "known_error": "On alloys and other crystals with few anions or none in our tests, it missed measured formation enthalpies by 0.05 eV per atom and volumes by 1.5% on average. Its competing phases and elements may have used any of our builds. Put on one zero, their energies agreed within 0.13 meV per atom in nine of ten, but about one magnetic run in fifty ended in another state."}, "notes": ["A learned potential took the relaxation's first steps, and DFT finished it. No distortion of lower symmetry was looked for, except any that an order of spins or orbitals brings, so the crystal may be unstable against one.", "The hull is built from a list of measured and predicted phases of these elements, in the same method. Most of those were relaxed by a learned potential and then loosely by DFT, which in a few left the potential's cell as it was.", "In our tests the cohesive energies of 22 transition metals missed by 0.4 eV per atom on average, and a compound carries its elements' errors in proportion.", "The states at the Fermi level are averaged over about 0.1 eV.", "The formation energy is relative to hcp Y (ferromagnetic in r²SCAN, unlike the real metal; the moments lower that metal by about 40 meV per Y atom), fcc Cu and α-Ga.", "Our list of phases has no other structure of this formula, so none was compared."], "values": {"formation_energy_eV_per_atom": -0.216, "energy_above_hull_meV_per_atom": 23, "cohesive_energy_eV_per_atom": 4.2, "band_gap_eV": 0.0, "states_at_fermi_level_per_eV_per_atom": 0.44, "unenhanced_sommerfeld_coefficient_mJ_per_K2_per_mol_of_atoms": 1.04, "density_g_per_cm3": 5.31, "volume_Å3_per_atom": 25.0, "magnetic_order": "none", "dimensions_of_bonding": 3, "is_polar": false, "nearest_neighbours_Å": {"Cu–Cu": 2.43, "Y–Cu": 2.73, "Y–Ga": 3.45}, "neighbours": {"Y": "4 Cu (1 at 2.73, 2 at 2.97 and 1 at 3.52 Å), 1 Ga at 3.45 Å and 9 Y (4 at 3.62, 4 at 3.67 and 1 at 3.68 Å)", "Cu": "1 Cu at 2.43 Å and 8 Y (2 at 2.73, 4 at 2.97 and 2 at 3.52 Å)", "Ga": "12 Y at 3.45 Å [icosahedron]"}, "lowest_mixture_of_other_formulas": [{"formula": "YCu", "space_group": "Pnma", "share_of_atoms": 0.632, "formation_energy_eV_per_atom": -0.242, "structure_is_from": "the Materials Project"}, {"formula": "Y", "share_of_atoms": 0.237}, {"formula": "Y3Ga2", "space_group": "I4/mcm", "share_of_atoms": 0.132, "formation_energy_eV_per_atom": -0.653, "structure_is_from": "the Materials Project"}], "energy_above_that_mixture_meV_per_atom": 23}, "structure": {"cell": {"a": 9.83}, "sites": [["Y", "24g", 0, 0.1873, 0.2974], ["Cu", "12e", 0.1235, 0, 0.5], ["Ga", "2a", 0, 0, 0]], "relaxed_in": "r²SCAN", "before_relaxation": {"source": "a calculated one from the Alexandria database", "space_group": "Im-3", "cell": {"a": 9.852}, "sites": [["Y", "24g", 0, 0.1875, 0.2954], ["Cu", "12e", 0.1244, 0, 0.5], ["Ga", "2a", 0, 0, 0]]}}, "notes_on_the_results": {"notes": ["The relaxed crystal is itself among the listed phases, one from Alexandria.", "No lower state came from starting with parallel spins."]}, "run_times": {"relaxation_and_ground_state": ["The learned potential PET-MAD, first guess at the structure, which DFT may not use (19 atoms): 11 s on 4 vCPUs (AMD EPYC).", "r²SCAN single point, 4 runs (19 atoms): from 8 s (4×4×4 k-mesh, light settings) to 17 s (4×4×4 k-mesh, spin-polarised, light settings) on 4 vCPUs (AMD EPYC), summing to 54 s.", "r²SCAN single point (19 atoms, 6×6×6 k-mesh): 9 s on 16 vCPUs (AMD EPYC).", "r²SCAN relaxation (19 atoms, 5×5×5 k-mesh, 4 steps): 10 s on 16 vCPUs (AMD EPYC).", "r²SCAN single point with band energies (19 atoms, 5×5×5 k-mesh, bands at 35 k-points): 16 s on 16 vCPUs (AMD EPYC).", "Together these used 14 vCPU-minutes."]}}